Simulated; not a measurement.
{"formula": "CuScSnS3", "space_group": "Cmc2_1", "property": "Mössbauer parameters", "of": {"nucleus": "119Sn"}, "method": {"name": "r²SCAN", "program": "dft", "known_error": "In our tests its isomer shifts missed 27 measured ones by 0.12 mm/s on average, and its splittings were typically a quarter off, and too large for tin(II)."}, "notes": ["The parameters are for atoms at rest. Velocities are for the γ ray of 23.87 keV. The splitting has the sign of eQVzz, for the excited level's tabulated quadrupole moment Q of −132 mb (Stone, IAEA, INDC(NDS)-0833, 2021).", "The isomer shift is against CaSnO₃ or SnO₂, from the density at the nucleus by a straight line that is fitted to the measured shifts of 27 sites. How well it ranks similar crystals hasn't been tested.", "Spin–orbit coupling is left out, which can move the gradients at and beside Sn. In our tests it moved some heavy elements' by next to nothing, and Bi's in Bi₂Se₃ by over half.", "The remaining notes are on the crystal's structure and ground state.", "r²SCAN puts Cu's and Ag's filled d levels too high, so such a compound's gap is typically 0.6 to 1.1 eV too narrow, and can close."], "structure": {"cell": {"a": 3.803, "b": 13.062, "c": 9.856}, "sites": [["Cu", "4a", 0, 0.0407, 0], ["Sc", "4a", 0, 0.496, 0.2575], ["Sn", "4a", 0, 0.2287, 0.4345], ["S", "4a", 0, 0.1232, 0.2066], ["S", "4a", 0, 0.1411, 0.812], ["S", "4a", 0, 0.4361, 0.0056]], "relaxed_in": "r²SCAN", "starting_structure": "a calculated one, made by putting other elements into a structure from the Materials Project or the Crystallography Open Database and relaxing it with the learned potential PET-OMat"}, "values": {"sites": {"Sn": {"isomer_shift_mm_per_s": 3.77, "quadrupole_splitting_mm_per_s": 0.7, "Vzz_1e21_V_per_m2": -8.41, "asymmetry": 0.02, "Vzz_axis": "at 16° to its shortest bond (to S)"}}}, "ground_state": {"method": "r²SCAN", "program": "dft", "energy_above_hull_meV_per_atom": 31, "magnetic_order": "none"}, "notes_on_the_results": {"notes": ["By Löwdin's projections, Sn's valence shell holds 1.88 s and 1.57 p electrons, of which the p orbital along the axis of Vzz holds 0.57 electrons, and the two across it 0.50 each on average. These counts move charge from anions to cations, so they compare only between sites with like neighbours, and to about 0.03 electron. In our tests an imbalance of under 0.2 electron followed the gradient poorly. In a few test crystals an s electron was worth about +3.6 mm/s of shift, and a p electron −0.4."]}, "run_times": {"this_property": ["r²SCAN single point with electric field gradients (12 atoms, 160 k-points): 27 s on 4 vCPUs (AMD EPYC).", "r²SCAN single point (12 atoms, 160 k-points): 32 s on 4 vCPUs (AMD EPYC).", "Together these used 3.9 vCPU-minutes."]}}